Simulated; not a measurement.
{"formula": "NaRuCl5", "space_group": "C2/c", "property": "refractive index and optical absorption", "method": {"name": "r²SCAN+rVV10 by independent particles, moved to HSE06's gap, without excitons, local fields, phonons or spin–orbit coupling", "program": "dft", "known_error": "We have no test on magnets, and in our tests on 54 other crystals with direct gaps over 1.2 eV, it missed the refractive index measured below the gap by 3% on average."}, "notes": ["The onsets share the error of HSE06's gap. In our one test on a magnet of a 4d or 5d metal HSE06's gap was about 2 eV wider than the measured one, and in 44 magnetic insulators of 3d metals it missed by 0.7 eV on average.", "The remaining notes are on the crystal's structure and ground state.", "Without a U, the gap in r²SCAN+rVV10 of a compound with moments on an open d shell can be several times too narrow.", "r²SCAN+rVV10 can choose the wrong magnetic order, or give one to a crystal that really has none."], "caution": "Some of these results are doubtful; see the notes after them.", "values": {"refractive_index_at_long_wavelengths": 2.33, "electronic_permittivity": 5.41, "refractive_index_at_589_nm": 2.62, "refractive_index_at_589_nm_by_polarisation": {"at 33° from a": 2.35, "at 49° from c": 2.46, "along b": 3.0}, "birefringence_at_long_wavelengths": 0.107, "birefringence_at_589_nm": 0.652, "abbe_number": null, "onset_of_direct_absorption_at_1_per_μm_eV": 1.62, "onset_above_band_gap_eV": 0.04, "onset_of_direct_absorption_at_10_per_μm_eV": 1.69, "direct_absorption_at_589_nm_per_μm": 3.7, "efficiency_of_an_ideal_solar_cell_0.5_μm_thick_by_direct_absorption_percent": 29.0}, "structure": {"cell": {"a": 7.433, "b": 10.572, "c": 8.471, "beta": 105.38}, "sites": [["Na", "4e", 0, 0.4001, 0.25], ["Ru", "4a", 0, 0, 0], ["Cl", "4e", 0, 0.1002, 0.25], ["Cl", "8f", 0.1292, 0.1842, 0.6225], ["Cl", "8f", 0.1993, 0.4204, 0.9716]], "relaxed_in": "r²SCAN+rVV10", "starting_structure": "a calculated one from the Alexandria database"}, "ground_state": {"method": "r²SCAN+rVV10", "program": "dft", "energy_above_hull_meV_per_atom": 50, "magnetic_order": "antiferromagnetic"}, "notes_on_the_results": {"notes": ["Every transition is moved up by 1.18 eV, which makes the least direct gap 1.62 eV, as in HSE06. The band gap in HSE06 is 1.57 eV, and without phonons nothing is absorbed between the two.", "The transition across r²SCAN+rVV10's least direct gap is forbidden or nearly so: its Kane energy 2|p|²/m is under 0.01 eV. No transition at that point up to 3.0 eV higher has a mean Kane energy of 1 eV. But absorption is strong just above that gap, so the transition across the least direct gap doesn't describe the edge.", "The polarisations' onsets lie close together: their spread, from where one reaches 1 per μm to where all do, is 0.03 eV.", "Up to 9 eV, the mean ε₂, smoothed by 0.1 eV, has peaks of 2.3 at 1.8 eV, 4.4 at 3.0 eV, 4.2 at 5.3 eV and 3.8 at 6.7 eV.", "Light of 589 nm lies above the direct gap, so the index there is the real part of a complex one, which we haven't tested and which can change fast with the wavelength. The mean index doesn't rise from 656 nm to 486, where it is 2.62 and 2.23, so it has no Abbe number.", "Sunlight (AM1.5G) offers 26.4 mA/cm² above the band gap of 1.57 eV, of which a film 500 nm thick on a mirror, with no reflection at its front, absorbs 24.7. With only the radiative loss of a perfect absorber with that gap, a film's efficiency would be 29.0%. That is as uncertain as the absorption near the edge.", "The shift exceeds the gap that it corrects, so the strength of the absorption near the edge is uncertain. Where that absorption is strong, the index is uncertain too, even at long wavelengths. In a magnet one shift for all transitions is crude, and those within an ion's own shell, which colour many such crystals, are missing.", "The remaining notes are on the crystal's structure and ground state.", "The crystal's relaxation moved far from the starting structure.", "The crystal's strongest bonds, judged by their lengths, formed layers before its relaxation, and now form a three-dimensional network.", "The ground state leaves out spin–orbit coupling, which is strong on Ru, and can change or remove the moments, and with them the order and any gap."]}, "run_times": {"this_property": ["HSE06 single point with band energies (28 atoms, 12 k-points, bands at 7 k-points, spin-polarised): 55 s on 32 vCPUs (Intel Xeon).", "r²SCAN+rVV10 single point with independent-particle optics (28 atoms, 144 k-points, 259 bands, k·p interpolation between the k-points, spin-polarised): 5.2 min on 16 vCPUs (Intel Xeon).", "r²SCAN+rVV10 single point with independent-particle optics (28 atoms, 144 k-points, 1 k-point for the optics, 55 empty bands, spin-polarised): 2.5 min on 16 vCPUs (Intel Xeon).", "Together these used 2.6 vCPU-hours."]}}